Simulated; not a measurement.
{"formula": "Mg2HfZr4", "space_group": "Cmmm", "property": "plasma frequency and Fermi velocity", "method": {"name": "r²SCAN", "program": "The DFT code and BoltzTraP2 26.3.1", "known_error": "In our tests on 28 metals, its plasma frequencies missed the measured ones by 13% in the median and were mostly too high, most of all in the magnets Fe and FeSn, at 1.7 and 2.6 times the measured."}, "notes": ["BoltzTraP2 interpolated the bands from 1552 irreducible k-points. The sums over the Fermi surface are at 300 K, without spin–orbit coupling. The plasma frequency is Drude's, unscreened. All electrons are taken to have one mean free path λ, which isn't calculated. Correlations that make electrons heavier are left out."], "values": {"plasma_frequency_eV": 3.43, "rms_fermi_velocity_1e5_m_per_s": 3.19, "resistivity_times_mean_free_path_1e-16_ohm_m2": 15.7, "lowest_plasma_frequency_eV": 2.28, "highest_plasma_frequency_eV": 4.0, "resistivity_times_mean_free_path_along_best_axis_1e-16_ohm_m2": 11.7, "resistivity_times_mean_free_path_along_worst_axis_1e-16_ohm_m2": 38.5}, "structure": {"cell": {"a": 3.137, "b": 33.626, "c": 3.119}, "sites": [["Mg", "4i", 0, 0.2087, 0], ["Hf", "2c", 0.5, 0, 0.5], ["Zr", "4i", 0, 0.0678, 0], ["Zr", "4j", 0, 0.3639, 0.5]], "relaxed_in": "r²SCAN", "starting_structure": "a calculated one from the Alexandria database"}, "ground_state": {"method": "r²SCAN", "program": "dft", "energy_above_hull_meV_per_atom": 99, "magnetic_order": "none"}, "notes_on_the_results": {"notes": ["The plasma frequency is 4.00 eV along c, 3.76 along a and 2.28 along b, with a root mean square of 3.43. On their own k-mesh, these sums have 1.04 states per eV and atom at the Fermi level.", "The resistivity times λ is 11.7 × 10⁻¹⁶ Ω m² along c, 12.5 along a and 38.5 along b, with a harmonic mean of 15.7."]}, "run_times": {"this_property": ["r²SCAN single point with band energies (7 atoms, 280 k-points, bands at 96 k-points): 11 s on 4 vCPUs (AMD EPYC).", "r²SCAN single point with band energies, 6 runs (7 atoms, 280 k-points): from 11 s (bands at 320 k-points) to 21 s (bands at 1,552 k-points) on 16 vCPUs, summing to 93 s.", "BoltzTraP2, band interpolation and Boltzmann transport, 4 runs (7 atoms, 8 bands): from 4 s (96 irreducible k-points) to 15 s (1,552 irreducible k-points) on 4 vCPUs (AMD EPYC), summing to 27 s.", "Together these used 27 vCPU-minutes."]}}